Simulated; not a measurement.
{"formula": "YZr2Ga9", "space_group": "P4/mmm", "property": "plasma frequency and Fermi velocity", "method": {"name": "r²SCAN", "program": "The DFT code and BoltzTraP2 26.3.1", "known_error": "In our tests on 28 metals, its plasma frequencies missed the measured ones by 13% in the median and were mostly too high, most of all in the magnets Fe and FeSn, at 1.7 and 2.6 times the measured."}, "notes": ["BoltzTraP2 interpolated the bands from 4232 irreducible k-points. The sums over the Fermi surface are at 300 K, without spin–orbit coupling. The plasma frequency is Drude's, unscreened. All electrons are taken to have one mean free path λ, which isn't calculated. Correlations that make electrons heavier are left out."], "values": {"plasma_frequency_eV": 5.95, "rms_fermi_velocity_1e5_m_per_s": 8.72, "resistivity_times_mean_free_path_1e-16_ohm_m2": 13.1, "lowest_plasma_frequency_eV": 5.93, "highest_plasma_frequency_eV": 5.98, "resistivity_times_mean_free_path_along_best_axis_1e-16_ohm_m2": 12.9, "resistivity_times_mean_free_path_along_worst_axis_1e-16_ohm_m2": 13.5}, "structure": {"cell": {"a": 4.137, "c": 12.402}, "sites": [["Y", "1a", 0, 0, 0], ["Zr", "2g", 0, 0, 0.3385], ["Ga", "1c", 0.5, 0.5, 0], ["Ga", "2e", 0, 0.5, 0.5], ["Ga", "2h", 0.5, 0.5, 0.3344], ["Ga", "4i", 0, 0.5, 0.1726]], "relaxed_in": "r²SCAN", "starting_structure": "a calculated one from the Alexandria database"}, "ground_state": {"method": "r²SCAN", "program": "dft", "energy_above_hull_meV_per_atom": 41, "magnetic_order": "none"}, "notes_on_the_results": {"notes": ["The plasma frequency is 5.93 eV in the ab plane and 5.98 along c, with a root mean square of 5.95. On their own k-mesh, these sums have 0.31 states per eV and atom at the Fermi level.", "The resistivity times λ is 12.9 × 10⁻¹⁶ Ω m² in the ab plane and 13.5 along c, with a harmonic mean of 13.1."]}, "run_times": {"this_property": ["r²SCAN single point with band energies (12 atoms, 196 k-points, bands at 50 k-points): 22 s on 4 vCPUs (AMD EPYC).", "r²SCAN single point with band energies, 12 runs (12 atoms, 196 k-points): from 10 s (bands at 105 k-points) to 43 s (bands at 1,598 k-points) on 16 vCPUs (AMD EPYC), summing to 5.0 min.", "BoltzTraP2, band interpolation and Boltzmann transport, 5 runs (12 atoms): from 14 s (8 bands, 105 irreducible k-points) to 36 s (8 bands, 1,598 irreducible k-points) on 4 vCPUs (AMD EPYC), summing to 99 s.", "BoltzTraP2, band interpolation and Boltzmann transport (12 atoms, 8 bands, 4,232 irreducible k-points): 92 s on 32 vCPUs (AMD EPYC).", "Together these used 2.3 vCPU-hours."]}}